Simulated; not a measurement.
{"formula": "CoFeS2", "space_group": "Aem2", "property": "lattice thermal conductivity", "of": {"temperature_K": 600}, "method": {"name": "the phonons' Boltzmann equation with three-phonon, four-phonon and isotope scattering but none by spins, and wave-like tunnelling between branches, on forces from r²SCAN+rVV10", "program": "The DFT code, phono3py 4.13 and FourPhonon 1.3, with our own scripts for the force constants", "known_error": "In our test of r²SCAN+rVV10 near 300 K on 14 crystals of layers or chains, and none of molecules, it was typically a factor of 1.4 from the measured value, and mostly too high. None of those was a metal or a magnet, or held hydrogen."}, "notes": ["The crystal is taken as perfectly ordered, and any mixing of its elements on one kind of site, as in a solid solution, would usually lower the conductivity, and greatly if their masses differ widely.", "The conductivity is a mean over directions, for the perfect lattice as it is at 0 K, whether or not that survives to this temperature.", "The force constants were fitted to the forces in 86 randomly displaced supercells, with Born charges found by perturbation theory with PBEsol+U, on the crystal as relaxed in that, with a U of 3.32 eV on Co and 3.5 eV on Fe.", "Across weak bonds the value is the least sure: in three layered crystals, other random supercells moved it by 11 to 24%, and the ratio of the best direction to the worst by up to 37%.", "The forces are those of the antiferromagnetic state that was calculated, at 0 K. Heat that the spins carry is left out, and so is their scattering of phonons. That scattering would lower the lattice's part, above all where the spins are disordered. In our test at 300 K, MnF₂, MnO and MnTe, and NiO and Fe₂O₃ with a U, came out at 0.7 to 1.4 times their measured conductivities, but Cr₂O₃ at 3.4 times.", "The strongest bonds set the cubic forces' share, which says little of a loosely held atom.", "The carriers' medians are weighted by the heat that each mode carries, and that of the free path needn't be the product of the other two. These medians follow whichever modes still carry the heat, so more scattering can raise them.", "The carriers' speed along a direction is only its part that way, and the figures that name no direction are of the mean.", "Branches are counted from the lowest at each wavevector.", "The phonons' mesh has 1,190 wavevectors, and a listed mode's share of the heat is that of all its equivalent wavevectors together. The modes nearest Γ also stand for the longer waves that the mesh misses, so their shares, and those of the lowest frequencies, depend on the mesh. The four-phonon rates are sampled at random, so the lifetime and share of a mode that is scattered mostly that way can be far off.", "Tunnelling between branches is in the conductivity, and is left out of the shares of the heat and of the medians.", "An element's sites are numbered in the order in which the structure lists them.", "The heat capacity and the diffusivity too are the vibrations' alone.", "Wavevectors q are in the reciprocal axes of the conventional cell.", "The remaining notes are on the crystal's structure and ground state.", "r²SCAN's large moments can open a gap in a chalcogenide or pnictide of Fe, Co or Ni that is really a metal, as FeSe is, though a real gap may also be over twice as wide.", "r²SCAN+rVV10 can choose the wrong magnetic order, or give one to a crystal that really has none."], "caution": "Some of these results are doubtful; see the notes after them.", "structure": {"cell": {"a": 3.65, "b": 7.683, "c": 10.077}, "sites": [["Co", "4a", 0, 0, 0], ["Fe", "4c", 0.4898, 0.25, 0.0198], ["S", "4b", 0.5, 0, 0.1389], ["S", "4c", 0.017, 0.25, 0.3834]], "relaxed_in": "r²SCAN+rVV10", "starting_structure": "a calculated one from the Alexandria database"}, "values": {"conductivity_W_per_m_K": 3.8, "conductivity_by_axis_W_per_m_K": {"a": 5.2, "b": 5.1, "c": 1.1}, "isotopically_pure_conductivity_W_per_m_K": 3.8, "conductivity_in_100_nm_grains_W_per_m_K": 2.9, "conductivity_by_axis_within_one_100_nm_grain_W_per_m_K": {"a": 3.8, "b": 4.1, "c": 0.72}, "frequency_below_which_heat_is_carried_in_100_nm_grains_cm-1": {"50%": 61, "90%": 123}, "percent_of_heat_by_the_lowest_three_branches_in_100_nm_grains": 69, "lattice_thermal_diffusivity_mm2_per_s": 1.7, "isochoric_heat_capacity_MJ_per_m3_K": 2.28, "heat_carriers": {"median_free_path_nm": 21, "median_speed_km_per_s": 2.3, "median_lifetime_ps": 8.6, "percent_of_heat_capacity_that_carries_half_the_heat": 1.7}, "heat_carriers_along_the_best_direction": {"median_speed_km_per_s": 2.2, "median_lifetime_ps": 8.8, "percent_of_heat_capacity_that_carries_half_the_heat": 0.85}, "heat_carriers_along_the_worst_direction": {"median_speed_km_per_s": 1.3, "median_lifetime_ps": 19, "percent_of_heat_capacity_that_carries_half_the_heat": 0.19}, "frequency_below_which_heat_is_carried_cm-1": {"50%": 52, "90%": 113}, "percent_of_heat_by_frequency_cm-1": {"0 to 20": 7, "20 to 40": 25, "40 to 60": 27, "60 to 80": 18, "80 to 100": 9, "100 to 120": 5, "120 to 140": 4, "over 140": 5}, "percent_of_heat_by_branch": {"1": 20, "2": 21, "3": 34, "4": 8, "5": 9, "6": 4, "7 to 24": 4}, "modes_that_carry_the_most_heat": [{"branch": 3, "at": "q = (1/17, 0, 0)", "equivalent_wavevectors": 2, "frequency_cm-1": 26, "speed_km_per_s": 4.6, "lifetime_ps": 88, "percent_of_heat": 4.1}, {"branch": 3, "at": "q = (1/17, 0, 1/5)", "equivalent_wavevectors": 4, "frequency_cm-1": 30, "speed_km_per_s": 4.0, "lifetime_ps": 43, "percent_of_heat": 3.2}, {"branch": 3, "at": "q = (1/17, 1/7, 1/5)", "equivalent_wavevectors": 8, "frequency_cm-1": 45, "speed_km_per_s": 4.7, "lifetime_ps": 12, "percent_of_heat": 2.2}, {"branch": 3, "at": "q = (0, 1/7, 0)", "equivalent_wavevectors": 2, "frequency_cm-1": 31, "speed_km_per_s": 4.9, "lifetime_ps": 31, "percent_of_heat": 2.0}, {"branch": 3, "at": "q = (0, 1/7, 1/5)", "equivalent_wavevectors": 4, "frequency_cm-1": 36, "speed_km_per_s": 4.3, "lifetime_ps": 22, "percent_of_heat": 1.9}, {"branch": 3, "at": "q = (0, 0, 1/5)", "equivalent_wavevectors": 2, "frequency_cm-1": 18, "speed_km_per_s": 2.6, "lifetime_ps": 95, "percent_of_heat": 1.9}, {"branch": 3, "at": "q = (1/17, 1/7, 0)", "equivalent_wavevectors": 4, "frequency_cm-1": 42, "speed_km_per_s": 5.0, "lifetime_ps": 12, "percent_of_heat": 1.3}, {"branch": 2, "at": "q = (1/17, 1/7, 1/5)", "equivalent_wavevectors": 8, "frequency_cm-1": 27, "speed_km_per_s": 2.5, "lifetime_ps": 24, "percent_of_heat": 1.2}], "heat_capacity_weighted_anharmonic_linewidth_percent_of_frequency": 4.1, "cubic_forces_at_classical_thermal_displacements_percent_of_harmonic": 29, "four_phonon_percent_of_heat_carrying_phonons_scattering": 24, "tunnelling_percent_of_conductivity": 4}, "ground_state": {"method": "r²SCAN+rVV10", "program": "dft", "energy_above_hull_meV_per_atom": 65, "magnetic_order": "antiferromagnetic"}, "notes_on_the_results": {"notes": ["The conductivity would be 38% higher without four-phonon scattering, and 5% lower in the relaxation-time approximation.", "Our own correction for the longest sound waves, which phono3py's mesh samples poorly, gives 9% of the conductivity.", "The grains' walls are taken to scatter every phonon. The conductivity in grains includes 0.16 W/(m K) of tunnelling, which was calculated again with the walls' scattering added to the modes' widths. The values by axis within one grain include tunnelling.", "Tunnelling isn't calculated again for the mean values without four-phonon scattering and with one isotope of each element, but is held at 0.16 W/(m K).", "By the fitted force constants, the lowest optical mode at Γ is 86 cm⁻¹, with 62% of its kinetic energy on Co and 34% on S (17% on S1 and 16% on S2); and the lowest mode of the waves that double the cell, at the zone-boundary point q = (0, 0, 1), is 42 cm⁻¹, moving the atoms mostly along a, with 34% of its kinetic energy on Co, 34% on S (17% on S1 and 17% on S2) and 32% on Fe. A mode can be low because its atoms are heavy, so these shares needn't show which atom is held most loosely.", "At 600 K its phonons are strongly damped. Heat then also shifts their frequencies, which is left out, and can change the value by a third or more.", "A separate calculation of its harmonic spectrum, by frozen waves, found no imaginary mode at its own wavevectors.", "The remaining notes are on the crystal's structure and ground state.", "The crystal's relaxation began in space group P-4m2 with 4 atoms in the primitive cell, and didn't keep that symmetry."]}, "run_times": {"this_property": ["Drawing of randomly displaced supercells: 2 s on 4 vCPUs (AMD EPYC).", "r²SCAN+rVV10 single point, 90 runs (spin-polarised): from 26 s (48 atoms, 2×2×2 k-mesh) to 4.0 min (80 atoms, 18 k-points) on 16 vCPUs (AMD EPYC), summing to 1.7 h.", "PBEsol+U single point, 5 runs (16 atoms, spin-polarised): from 7 s (16 k-points, light settings) to 30 s (128 k-points) on 4 vCPUs (AMD EPYC), summing to 75 s.", "PBEsol+U search for the lowest filling of the orbitals, 2 runs (16 atoms, 8 k-points, spin-polarised, light settings): 10 to 26 s each on 4 vCPUs (AMD EPYC).", "PBEsol+U relaxation, 2 runs (16 atoms, spin-polarised): 14 s (128 k-points, 2 steps) and 23 s (60 k-points, 9 steps) on 16 vCPUs (AMD EPYC).", "PBEsol+U single point with band energies, 2 runs (16 atoms, 128 k-points, spin-polarised): 20 s (bands at 29 k-points) and 35 s (bands at 103 k-points) on 16 vCPUs (AMD EPYC).", "PBEsol+U DFPT permittivity and Born charges with their ground state (16 atoms, 72 k-points, further k-points of its own for the field's response, spin-polarised): 66 s on 16 vCPUs (AMD EPYC).", "phono3py and FourPhonon, phonon Boltzmann transport with three-phonon scattering and randomly sampled four-phonon processes, after a fit of force constants to given forces (8 atoms, 1,190 three-phonon q-points): 3.8 min on 16 vCPUs (Intel Xeon).", "Together these used 30 vCPU-hours."]}}